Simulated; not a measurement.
{"formula": "KHf2(AsO4)3", "space_group": "R-3c", "property": "lattice thermal conductivity", "of": {"temperature_K": 300}, "method": {"name": "the phonons' Boltzmann equation by relaxation times, with three-phonon and isotope scattering, and wave-like tunnelling between branches, on forces from r²SCAN", "program": "The DFT code and phono3py 4.13, with our own scripts for the force constants", "known_error": "In our tests near 300 K, some in PBEsol, crystals that were too anharmonic for this method or had imaginary modes came out at 0.3 to 4 times the measured value."}, "notes": ["The crystal is taken as perfectly ordered, and any mixing of its elements on one kind of site, as in a solid solution, would usually lower the conductivity, and greatly if their masses differ widely.", "An element's sites are numbered in the order in which the structure lists them.", "The values leave out spin–orbit coupling.", "The remaining notes are on the crystal's structure and ground state.", "The gap in r²SCAN is typically 20 to 30% too narrow, by our tests."], "caution": "Some of these results are doubtful; see the notes after them.", "structure": {"cell": {"a": 9.08, "c": 24.404}, "sites": [["K", "6b", 0, 0, 0], ["Hf", "12c", 0, 0, 0.1473], ["As", "18e", 0.2846, 0, 0.25], ["O", "36f", 0.0282, 0.1906, 0.9058], ["O", "36f", 0.0438, 0.2048, 0.1945]], "relaxed_in": "r²SCAN", "starting_structure": "a calculated one from the Materials Cloud three-dimensional crystals database, as copied in the data set Massive Atomic Diversity"}, "values": {"conductivity_W_per_m_K": null}, "ground_state": {"method": "r²SCAN", "program": "dft", "energy_above_hull_meV_per_atom": 0, "magnetic_order": "none"}, "notes_on_the_results": {"notes": ["The conductivity isn't settled, since the fitted force constants give imaginary phonons, among them one of 15i cm⁻¹ at Γ, moving the atoms mostly perpendicular to c, with 96% of its kinetic energy on O (67% on O1 and 30% on O2), so the crystal may be unstable at 0 K in this method, though the error from the fit or the k-points can be as large in a soft mode.", "With the imaginary modes simply left out, phono3py gives 1.0 W/(m K) at 300 K, as a mean over directions. That is by relaxation times and tunnelling, and without four-phonon scattering. It may be far off, and counts as no value. In our test in DFT, five real crystals with modes of up to 110i cm⁻¹ came out at 0.3 to 1.9 times their measured conductivities.", "Its harmonic spectrum, by frozen waves, leaves it unsettled whether any mode is imaginary. The lowest came out at 4i cm⁻¹ at Γ."]}, "run_times": {"this_property": ["Drawing of randomly displaced supercells: 3 s on 4 vCPUs (AMD EPYC).", "r²SCAN single point, 44 runs: from 12 s (108 atoms, 2 k-points) to 64 s (180 atoms, 4 k-points) on 16 vCPUs (AMD EPYC), summing to 20 min.", "r²SCAN DFPT permittivity and Born charges with their ground state (36 atoms, 16 k-points, further k-points of its own for the field's response): 31 s on 16 vCPUs (AMD EPYC).", "phono3py, harmonic phonons, after a fit of force constants to given forces (36 atoms, 225 q-points): 2.4 min on 16 vCPUs (AMD EPYC).", "phono3py, phonon Boltzmann transport by relaxation times with three-phonon scattering, after a fit of force constants to given forces (36 atoms, 225 q-points): 6.8 min on 16 vCPUs (AMD EPYC).", "Together these used 8.0 vCPU-hours."]}}